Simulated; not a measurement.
{"formula": "BaCaAu4Sn2", "space_group": "R-3m", "property": "plasma frequency and Fermi velocity", "method": {"name": "r²SCAN", "program": "The DFT code and BoltzTraP2 26.3.1", "known_error": "In our tests on 28 metals, its plasma frequencies missed the measured ones by 13% in the median and were mostly too high, most of all in the magnets Fe and FeSn, at 1.7 and 2.6 times the measured."}, "notes": ["BoltzTraP2 interpolated the bands from 319 irreducible k-points. The sums over the Fermi surface are at 300 K, without spin–orbit coupling. The plasma frequency is Drude's, unscreened. All electrons are taken to have one mean free path λ, which isn't calculated. Correlations that make electrons heavier are left out."], "caution": "The crystal's structure or ground state is in some doubt; see the notes after the results.", "structure": {"cell": {"a": 4.893, "c": 28.476}, "sites": [["Ba", "3a", 0, 0, 0], ["Ca", "3b", 0, 0, 0.5], ["Au", "6c", 0, 0, 0.1328], ["Au", "6c", 0, 0, 0.3985], ["Sn", "6c", 0, 0, 0.2399]], "relaxed_in": "r²SCAN", "starting_structure": "a calculated one from the Alexandria database"}, "values": {"plasma_frequency_eV": 4.06, "rms_fermi_velocity_1e5_m_per_s": 6.09, "resistivity_times_mean_free_path_1e-16_ohm_m2": 19.4, "lowest_plasma_frequency_eV": 2.88, "highest_plasma_frequency_eV": 4.54, "resistivity_times_mean_free_path_along_best_axis_1e-16_ohm_m2": 16.0, "resistivity_times_mean_free_path_along_worst_axis_1e-16_ohm_m2": 34.1}, "ground_state": {"method": "r²SCAN", "program": "dft", "energy_above_hull_meV_per_atom": 110, "magnetic_order": "none"}, "notes_on_the_results": {"notes": ["The plasma frequency is 4.54 eV in the ab plane and 2.88 along c, with a root mean square of 4.06. On their own k-mesh, these sums have 0.42 states per eV and atom at the Fermi level.", "The resistivity times λ is 16.0 × 10⁻¹⁶ Ω m² in the ab plane and 34.1 along c, with a harmonic mean of 19.4.", "The remaining notes are on the crystal's structure and ground state.", "Started from a learned potential's guess instead, DFT relaxes the crystal into another form, with space group R-3m and 25.35 Å³ per atom, which is 7 meV per atom lower, and which the energy above the hull doesn't count."]}, "run_times": {"this_property": ["r²SCAN single point with band energies (8 atoms, 256 k-points, bands at 50 k-points): 19 s on 4 vCPUs (AMD EPYC).", "r²SCAN single point with band energies, 4 runs (8 atoms, 256 k-points): from 10 s (bands at 132 k-points) to 15 s (bands at 320 k-points) on 16 vCPUs, summing to 49 s.", "BoltzTraP2, band interpolation and Boltzmann transport, 3 runs (8 atoms, 7 bands): from 6 s (50 irreducible k-points) to 8 s (319 irreducible k-points) on 4 vCPUs (Intel Xeon), summing to 21 s.", "Together these used 16 vCPU-minutes."]}}